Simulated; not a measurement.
{"formula": "Sc8CoAg2", "space_group": "C2/m", "property": "magnetic ground state among collinear orders", "method": {"name": "r²SCAN", "program": "dft", "known_error": "On metals of V to Ni other than oxides and halides in our tests, it told rightly whether a magnet has a net moment or is an antiferromagnet in 82 of 96, made strong magnets' net moments 14% too large on average, and gave moments to 13 of 22 that have no magnetic order. Its competing phases and elements may have used any of our builds. Put on one zero, their energies agreed within 0.13 meV per atom in nine of ten, but about one magnetic run in fifty ended in another state."}, "notes": ["The moments are spins alone, and a site's is that within a sphere whose radius is about 0.4 of its atom's shortest bond.", "A label such as Sc1 counts that element's sites, in the structure's order.", "The polarisation is averaged over about 0.1 eV.", "Moments that are too large can reverse the polarisation's sign, as they do in iron.", "r²SCAN puts the magnetic metals Cr, Fe and Co too low in energy beside many of their compounds, so one that has been made can seem unstable, most of all where that element is among its competing phases.", "In our tests r²SCAN made most magnetic metals' net moments too large, a few by over half. A weak moment can be several times too large, and even a large one may not be real."], "caution": "Some of these results are doubtful; see the notes after them.", "values": {"magnetic_order": "ferromagnetic", "kind_of_order_is_decided_in_this_method": false, "net_moment_μB_per_formula_unit": 0.89, "magnetisation_T": 0.044, "site_moments_μB": {"Sc1": 0.04, "Sc2": -0.09, "Co": 1.22}, "spin_polarisation_at_fermi_level_percent": 64, "list_of_orders": [{"order": "parallel spins", "energy_meV_per_magnetic_atom": 0}, {"order": "spins opposed in none of the Co–Co pairs at 4.87 Å, half at 6.36 Å and none at 8.35 Å", "energy_meV_per_magnetic_atom": 4.4}, {"order": "spins opposed in none of the Co–Co pairs at 4.87 Å, none at 6.36 Å and all at 8.35 Å", "energy_meV_per_magnetic_atom": 8.7}, {"order": "spins opposed in none of the Co–Co pairs at 4.87 Å, all at 6.36 Å and none at 8.35 Å", "energy_meV_per_magnetic_atom": 14.1}, {"order": "spins opposed in all of the Co–Co pairs at 4.87 Å, all at 6.36 Å and half at 8.35 Å", "energy_meV_per_magnetic_atom": 23}]}, "structure": {"cell": {"a": 15.973, "b": 4.872, "c": 6.363, "beta": 109.09}, "sites": [["Sc", "4i", 0.0934, 0, 0.4301], ["Sc", "4i", 0.1585, 0, 0.9606], ["Sc", "4i", 0.3037, 0, 0.7091], ["Sc", "4i", 0.4748, 0, 0.2078], ["Co", "2a", 0, 0, 0], ["Ag", "4i", 0.3174, 0, 0.2961]], "relaxed_in": "r²SCAN", "starting_structure": "a calculated one from the Alexandria database"}, "ground_state": {"method": "r²SCAN", "program": "dft", "energy_above_hull_meV_per_atom": 17}, "notes_on_the_results": {"notes": ["By their coarse meshes of k-points, the list's energies can be several meV off.", "The magnetic order is undecided, since the lowest states are too close to rank with confidence. One of them has opposed spins and no net moment, and the values are for another.", "This is the lowest state found from eight collinear starts. The list's distances and energies, per Co, are from rougher runs with fewer k-points, on the structure relaxed from parallel spins. With the two compared states relaxed and with the full k-points, the best other state lies 1.0 meV per Co higher. The list leaves out further states, from +28 up."]}}